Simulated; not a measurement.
{"series": "Rh(cyclo[C(CHCH3)CHCHCHCH])(cod)* → Rh(cod)* + cyclo[C(CHCH3)CHCHCHCH]* (cod is 1,5-cyclooctadiene, C8H12), on the clean faces of conductors", "what_changes": "the face", "about": "These values are gathered from the members' own records, and the series may have further members that aren't given here. A pair of members is compared in the methods that have both. The methods disagree on it if two put it in opposite orders, each by more than any stated margin, and it's otherwise too close to tell if one is within that margin. Signs are counted likewise. A percentage is null where the mean size is within the margin. Agreement between methods doesn't show that they're right.", "quantities": [{"quantity": "the reaction's energy, in eV", "methods_and_checks": ["Plane-wave PAW DFT. rev-vdW-DF2 made the structures and vibrations, from starts that learned potentials proposed, and r²SCAN+rVV10, optB88-vdW and RPBE are single points on those structures. optB88-vdW is close kin to rev-vdW-DF2, so their agreement shows little, and RPBE has no dispersion, so it binds large fragments too weakly. A star marks what is adsorbed. Each fragment is alone in its cell on a clean face, where a film that grows is crowded and rough. Energies are electronic, with no zero-point energy unless they say so. Against 9 binding energies of H, O and small molecules on Ru, Rh and Ir, derived from measurements, the mean absolute error was 0.33 eV (29% of the mean size) in rev-vdW-DF2, 0.49 (43%) in r²SCAN+rVV10, 0.33 (29%) in optB88-vdW and 0.29 (25%) in RPBE. In rev-vdW-DF2, all of them were too strong. RPBE's error is mostly that of NH₃ and two alkanes, which it binds too weakly or not at all. In rev-vdW-DF2, 7 differences between them of over 0.2 eV (0.61 on average) were 25% off, and 100% had the right sign. So rev-vdW-DF2 missed our pass mark (0.2 eV and 25%, with differences under 50% off and 85% right in sign). Trends between faces are barely tested. No measured case had a halogen, a precursor or a large ligand, or was on Mo or a compound. In all 26 whole reactions that were checked against tabulated enthalpies (of metal halides, carbonyls and RuO₄), all four methods put the way from the gaseous precursor to the film too far uphill, by a mean 1.6 to 1.9 eV a molecule (47% to 57% of the mean size). Their spread doesn't show this error, and how it's shared among the steps is unknown."], "members": [{"member": "Rh(100)", "note": "Rh(cyclo[C(CHCH3)CHCHCHCH])(cod)* has a ring that lies on the slab, and holds its Rh by only one carbon, so it's well on the way to splitting.", "rev-vdW-DF2": -0.99, "r²SCAN+rVV10": -0.95, "optB88-vdW": -1.1, "RPBE": -1.8}, {"member": "Rh(111)", "note": "Rh(cyclo[C(CHCH3)CHCHCHCH])(cod)* has a ring that lies on the slab, and holds its Rh by only one carbon, so it's well on the way to splitting.", "rev-vdW-DF2": -0.7, "r²SCAN+rVV10": -0.78, "optB88-vdW": -0.7, "RPBE": -1.11}, {"member": "Rh(211)", "note": "Rh(cyclo[C(CHCH3)CHCHCHCH])(cod)* is 0.89 eV higher in rev-vdW-DF2 in the lowest pose found with no bond past the usual limit. Rh(cyclo[C(CHCH3)CHCHCHCH])(cod)* has a ring that lies on the slab, and holds its Rh by only one carbon, so it's well on the way to splitting.", "rev-vdW-DF2": -0.91, "r²SCAN+rVV10": -0.88, "optB88-vdW": -0.98, "RPBE": -1.24}], "agreement": {"margin": 0.05, "all methods but RPBE": {"on_each_member's_sign": {"agree": 3, "disagree": 0}, "on_each_pair's_order": {"agree": 3, "disagree": 0}}, "all methods": {"on_each_member's_sign": {"agree": 3, "disagree": 0}, "on_each_pair's_order": {"agree": 3, "disagree": 0}}, "r²SCAN+rVV10 against rev-vdW-DF2": {"on_each_member's_sign": {"agree": 3, "disagree": 0}, "on_each_pair's_order": {"agree": 3, "disagree": 0}, "mean_difference": -0.00333, "mean_absolute_difference_as_percent_of_the_mean_size": 5.8, "mean_absolute_difference_in_changes_between_members_as_percent_of_their_mean_size": 41.4}, "optB88-vdW against rev-vdW-DF2": {"on_each_member's_sign": {"agree": 3, "disagree": 0}, "on_each_pair's_order": {"agree": 3, "disagree": 0}, "mean_difference": -0.06, "mean_absolute_difference_as_percent_of_the_mean_size": 6.9, "mean_absolute_difference_in_changes_between_members_as_percent_of_their_mean_size": 37.9}, "RPBE against rev-vdW-DF2": {"on_each_member's_sign": {"agree": 3, "disagree": 0}, "on_each_pair's_order": {"agree": 3, "disagree": 0}, "mean_difference": -0.517, "mean_absolute_difference_as_percent_of_the_mean_size": 59.6, "mean_absolute_difference_in_changes_between_members_as_percent_of_their_mean_size": 165.5}}}, {"quantity": "the barrier, as the rise from the reactants to the highest of them, the top and the products, in eV", "methods_and_checks": ["Plane-wave PAW DFT. rev-vdW-DF2 made the structures and vibrations, from starts that learned potentials proposed, and r²SCAN+rVV10, optB88-vdW and RPBE are single points on those structures. optB88-vdW is close kin to rev-vdW-DF2, so their agreement shows little, and RPBE has no dispersion, so it binds large fragments too weakly. A star marks what is adsorbed. Each fragment is alone in its cell on a clean face, where a film that grows is crowded and rough. Energies are electronic, with no zero-point energy unless they say so. Against 15 barriers of small molecules on Ru, Rh, Ir and NiAl, derived from measurements (three are those of functionals that match molecular beams, one of them RPBE), the mean absolute error was 0.41 eV (46% of the mean size) in rev-vdW-DF2, 0.50 (55%) in r²SCAN+rVV10, 0.35 (39%) in optB88-vdW and 0.16 (18%) in RPBE. On average rev-vdW-DF2 put the 7 from the gas 0.56 eV (77%) too low, the 5 splittings on the surface 0.29 eV (31%) too low and the 3 recombinations 0.28 eV (22%) too high. In rev-vdW-DF2, 29 differences between them of over 0.2 eV (0.87 on average) were 58% off, and 86% had the right sign. So rev-vdW-DF2 missed our pass mark (0.2 eV and 25%, with differences under 50% off and 85% right in sign). RPBE met it. Trends between faces are barely tested. No measured case had a halogen, a precursor or a large ligand, or was on Mo or a silicide. In all 26 whole reactions that were checked against tabulated enthalpies (of metal halides, carbonyls and RuO₄), all four methods put the way from the gaseous precursor to the film too far uphill, by a mean 1.6 to 1.9 eV a molecule (47% to 57% of the mean size). Their spread doesn't show this error, and how it's shared among the steps is unknown."], "members": [{"member": "Rh(100)", "note": "Rh(cyclo[C(CHCH3)CHCHCHCH])(cod)* has a ring that lies on the slab, and holds its Rh by only one carbon, so it's well on the way to splitting.", "rev-vdW-DF2": 0.13, "r²SCAN+rVV10": 0.16, "optB88-vdW": 0.06, "RPBE": 0.0}, {"member": "Rh(111)", "note": "Rh(cyclo[C(CHCH3)CHCHCHCH])(cod)* has a ring that lies on the slab, and holds its Rh by only one carbon, so it's well on the way to splitting.", "rev-vdW-DF2": 0.05, "r²SCAN+rVV10": 0.04, "optB88-vdW": 0.05, "RPBE": 0.03}, {"member": "Rh(211)", "note": "The Rh–C distance is already 2.69 Å in the minimum before this saddle, as such a bond is stretched in the reactant too. Rh(cyclo[C(CHCH3)CHCHCHCH])(cod)* is 0.89 eV higher in rev-vdW-DF2 in the lowest pose found with no bond past the usual limit. Rh(cyclo[C(CHCH3)CHCHCHCH])(cod)* has a ring that lies on the slab, and holds its Rh by only one carbon, so it's well on the way to splitting.", "optB88-vdW": 0.35, "RPBE": 0.25}]}]}